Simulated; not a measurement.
{"formula": "Pt3Al", "space_group": "Pm-3m", "property": "plasma frequency and Fermi velocity", "method": {"name": "r²SCAN", "program": "The DFT code and BoltzTraP2 26.3.1", "known_error": "In our tests on 28 metals, its plasma frequencies missed the measured ones by 13% in the median and were mostly too high, most of all in the magnets Fe and FeSn, at 1.7 and 2.6 times the measured."}, "notes": ["BoltzTraP2 interpolated the bands from 140 irreducible k-points. The sums over the Fermi surface are at 300 K, without spin–orbit coupling. The plasma frequency is Drude's, unscreened. All electrons are taken to have one mean free path λ, which isn't calculated. Correlations that make electrons heavier are left out.", "The remaining notes are on the crystal's structure and ground state.", "A real form can lie above another if it is made at high pressure or temperature. DFT can also misrank two forms, as r²SCAN puts rutile above anatase, and hcp Co above bcc."], "caution": "The crystal's structure or ground state is in some doubt; see the notes after the results.", "structure": {"cell": {"a": 3.889}, "sites": [["Pt", "3c", 0, 0.5, 0.5], ["Al", "1a", 0, 0, 0]], "relaxed_in": "r²SCAN", "starting_structure": "a calculated one from the Materials Project"}, "values": {"plasma_frequency_eV": 4.77, "rms_fermi_velocity_1e5_m_per_s": 4.32, "resistivity_times_mean_free_path_1e-16_ohm_m2": 9.85}, "ground_state": {"method": "r²SCAN", "program": "dft", "energy_above_hull_meV_per_atom": 17, "magnetic_order": "none"}, "notes_on_the_results": {"notes": ["The remaining notes are on the crystal's structure and ground state.", "The crystal lies 17 meV per atom above another structure of this formula, one from the Materials Project in space group P4/mbm."]}, "run_times": {"this_property": ["r²SCAN single point with band energies, 3 runs (4 atoms, 686 k-points): from 2 s (bands at 60 k-points) to 5 s (bands at 320 k-points) on 4 vCPUs (AMD EPYC), summing to 11 s.", "BoltzTraP2, band interpolation and Boltzmann transport, 2 runs (4 atoms, 7 bands): 8 s (60 irreducible k-points) and 8 s (140 irreducible k-points) on 4 vCPUs (AMD EPYC).", "Together these used 1.8 vCPU-minutes."]}}